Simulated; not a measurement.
{"formula": "W0.75Mo0.25", "space_group": "Im-3m", "property": "random alloy", "of": {"alloy": "W1-xMox", "x": 0.25}, "method": {"name": "r²SCAN on a special quasirandom cell of 60 atoms, at 0 K and without the entropy of mixing", "program": "The DFT code, and icet 4.0 for the arrangement", "known_error": "In our tests on six alloys of two metals, the mixing energy missed the measured or fitted one by 17 meV per atom on average, and by 48 in Cu–Au."}, "notes": ["Neither end member was found to have moments, and the cell was calculated without spin.", "The distances are means over each shared site's 8 nearest atoms.", "The formation energy is relative to bcc Mo and bcc W."], "caution": "Some of these results are doubtful; see the notes after them.", "values": {"mixing_energy_meV_per_atom": 1.0, "interaction_parameter_eV_per_shared_site": 0.005, "formation_energy_eV_per_atom": 0.001, "density_g_per_cm3": 16.97, "volume_Å3_per_atom": 15.84, "volume_above_vegards_law_percent": 0.0, "mean_nearest_neighbour_distances_Å": {"W–W": 2.74, "W–Mo": 2.74, "Mo–Mo": 2.74}}, "structure": {"cell": {"a": 3.164}, "sites": [[{"W": 0.75, "Mo": 0.25}, "2a", 0, 0, 0]], "relaxed_in": "r²SCAN", "starting_structure": "one between the relaxed W and Mo, both begun in the structure of W, which is a measured one from the Crystallography Open Database"}, "ground_state": {"method": "r²SCAN", "program": "dft", "energy_above_hull_meV_per_atom": 5}, "notes_on_the_results": {"notes": ["Among measured and predicted phases the hull is of W7Mo (R-3m) and WMo (Pm-3m), and lies 4 meV per atom below the end members in this structure, from which the mixing energy is taken.", "The mixing energy takes the end members on their usual meshes, and would be 0.1 meV per atom with them on the cell's own k-points. In our tests on small cells of metals, the k-points left errors of up to 4 meV per atom in the mixing energy.", "The structure is the supercell's average, in W's symmetry, and the atoms lie up to 0.01 Å from its sites. A learned potential took the relaxation's first steps, and DFT finished it.", "Another structure of this formula, one from OQMD in space group Fm-3m, lies 3 meV per atom below the crystal, which counts as a tie, and has nearly the same volume."]}, "run_times": {"this_property": ["r²SCAN single point, 8 runs (1 atom): from 1 s (9×9×9 k-mesh, spin-polarised) to 19 s (6,000 k-points) on 4 vCPUs, summing to 44 s.", "r²SCAN single point (60 atoms, 100 k-points): 11 min on 16 vCPUs (AMD EPYC).", "r²SCAN relaxation, 4 runs (1 atom): from 4 s (18×18×18 k-mesh, 4 steps) to 20 s (24×24×24 k-mesh, 4 steps) on 4 vCPUs, summing to 37 s.", "r²SCAN relaxation (60 atoms, 48 k-points, 5 steps): 30 min on 16 vCPUs (AMD EPYC).", "r²SCAN single point with band energies, 2 runs (1 atom, 14×14×14 k-mesh, bands at 413 k-points): 2 s each on 4 vCPUs.", "r²SCAN single point with density of states (1 atom, 21×21×21 k-mesh): 2 s on 4 vCPUs (Intel Xeon 6975P-C).", "r²SCAN+SOC single point with density of states (1 atom, 21×21×21 k-mesh): 7 s on 4 vCPUs (AMD EPYC 9R45).", "The learned potential PET-MAD, first guess at the structure, which DFT may not use (1 atom): 12 s on 4 vCPUs (AMD EPYC).", "The learned potential PET-MAD, relaxations of the shaken end members, with the choice of their supercell (60 atoms): 34 s on 4 vCPUs (AMD EPYC).", "icet and the learned potential PET-MAD, search for a special quasirandom structure, and its relaxation to start DFT from (60 atoms): 26 s on 4 vCPUs (AMD EPYC).", "Together these used 11 vCPU-hours.", "Of these, the runs added for a random alloy's supercell used 11 vCPU-hours.", "Its runs, timed or not, include those on its pure end members."]}}